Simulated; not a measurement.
{"formula": "Pt3Cu4", "space_group": "R-3", "property": "optical response and colour of a metal", "method": {"name": "r²SCAN", "program": "dft", "known_error": "In our tests on 21 metals, its reflectance near 633 nm missed the measured one by 4 percentage points in the median, but by 19 to 28 in copper, TiN and AuAl₂, and in an earlier test by 38 in VN."}, "notes": ["The spectrum is that of independent particles, without local fields or spin–orbit coupling. The free electrons' damping isn't calculated, but taken as 0.1 eV. The transitions between bands are smeared by 0.1 eV, and their lifetimes, which would smooth peaks and dips, are left out.", "A reflectance is a flat surface's at normal incidence, and the colour is that of its mirror reflection in daylight. They and ε are means over polarisations. The film is free-standing and has that mean ε, and the sunlight is AM1.5G. The sphere is far smaller than the wavelength, and a value for a range is a mean over photon energy.", "r²SCAN puts the filled d bands of Cu too high, so any transitions from them begin too low, in a true metal by some tenths of an eV.", "The lowest plasmon is taken as the first energy at which ε₁ rises through zero with an ε₂ under 2, or under 5 if that zero is sharp."], "structure": {"cell": {"a": 11.113, "c": 5.158}, "sites": [["Pt", "18f", 0.0475, 0.2392, 0.1585], ["Cu", "3a", 0, 0, 0], ["Cu", "3b", 0, 0, 0.5], ["Cu", "18f", 0.0452, 0.2304, 0.6576]], "relaxed_in": "r²SCAN", "starting_structure": "a calculated one from the Alexandria database"}, "values": {"unscreened_plasma_energy_of_free_electrons_eV": 4.88, "least_unscreened_plasma_energy_over_polarisations_eV": 4.82, "polarisation_of_plasmon_and_onset": "none, as they are those of the mean ε", "lowest_plasmon_eV": null, "interband_onset_eV": null, "reflectance_percent": {"450 nm": 56, "550 nm": 64, "633 nm": 68, "650 nm": 68}, "permittivity_at_633_nm": {"ε1": -12, "ε2": 21}, "interband_ε2": {"0.5 eV": 61, "0.75 eV": 32, "1 eV": 31, "1.25 eV": 35, "1.5 eV": 32, "2 eV": 20, "3 eV": 10, "5 eV": 4.8}, "plasmonic_quality_−ε1/ε2_at_633_nm": 0.59, "colour_CIELAB": {"L*": 84, "a*": 0, "b*": 7, "C*": 7}, "sunlight_absorbed_by_an_opaque_piece_percent": 34, "daylight_through_a_10_nm_film_percent": 24, "width_of_hyperbolic_range_eV": 0.0, "absorption_of_a_small_sphere_in_water_um2_per_um3": {"400 to 700 nm": 18, "700 to 1350 nm": 4.2}, "mean_interband_ε2_from_800_to_2500_nm": 35}, "ground_state": {"method": "r²SCAN", "program": "dft", "energy_above_hull_meV_per_atom": 40, "magnetic_order": "none"}, "notes_on_the_results": {"notes": ["The free electrons' plasma energy is 4.88 eV (4.8 across c and 5.0 along c). The mean ε₁ first rises through zero at 5.14 eV, but with an ε₂ of 4.7 that is too damped to count as a plasmon. With such a loss a zero counts only if its width is under a fifth of its energy, and this one's width is 2.80 eV. The mean ε has no plasmon up to 24 eV.", "Up to 8 eV, the mean ε₂ of the transitions between bands has a local peak of 6.5 at 5.9 eV. It is already over 1 at 0.3 eV, the lowest energy that is looked at, so no onset is given.", "Between 0.5 and 5 eV, a small sphere of it in water absorbs with its most prominent peak at 4.90 eV, where its cross-section for each volume is 80 μm² per μm³ and ε is −0.75 + 5.0i. The sphere's plasmon needs ε₁ near −3.5 and a small ε₂.", "From 7.23 eV to 7.33 eV, ε₁ is negative for one polarisation and positive for another. But to count as hyperbolic it has to be larger in size than ε₂ in both, and no such range is 0.05 eV wide. Within that stretch it comes nearest at 7.28 eV, where ε is 0.05 + 4.0i across c and −0.05 + 4.0i along c."]}, "run_times": {"this_property": ["r²SCAN single point with independent-particle optics (14 atoms, 320 k-points, 220 bands, k·p interpolation between the k-points): 6.8 min on 4 vCPUs (Intel Xeon)."]}}